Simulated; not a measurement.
{"series": "Quadrupole couplings: pairs of H in oxygen vacancies in amorphous In–Ga–Zn oxides in which Zn is 1/4 of the cations", "what_changes": "how much of the rest is Ga, in place of In, and the rate of cooling where the members' names differ in it", "about": "These values are gathered from the members' own records, and the series may have further members that aren't given here. A pair of members is compared in the methods that have both. The methods disagree on it if two put it in opposite orders, each by more than any stated margin, and it's otherwise too close to tell if one is within that margin. Signs are counted likewise. A percentage is null where the mean size is within the margin. Agreement between methods doesn't show that they're right.", "quantities": [{"quantity": "the mean over a film of the size of ²H's C_Q at a hydroxyl's H at charge +2, in MHz", "methods_and_checks": ["Plane-wave PAW DFT in VASP 6.6.1, with the potentials In_d, Ga_d_GW, Zn, O and H, at 450 eV, in a periodic amorphous cell of about 72 metal atoms, made self-consistent at the one k-point (¼, ¼, ¼). Each run begins with a rough one in PBEsol, which in a charged cell gives a BRMIX warning, as it starts from neutral atoms. Every run is a single point at a structure that r²SCAN relaxed in our DFT code, in a cell that a learned potential had quenched. A defect's structure is a minimum from a search about one site. It needn't be the lowest there, nor its charge the stable one. The cell has one defect for about 100 O, and a uniform background cancels any charge. Its O are matched to the perfect film's by the least movement, which also names any vacant site, and a distance from the defect is from the nearest of that site and its H. r²SCAN and LAK are meta-GGAs, and HSE06 is a screened hybrid. A quadrupole coupling, as NMR sees it, is C_Q = eQV_zz/h, where V_zz is the largest principal value in size of the electric field gradient at the nucleus, with the atoms at rest and no spin. η is that tensor's asymmetry, from 0 to 1, and near 1 the sign of C_Q means little. Q is 2.85783 for ²H, −25.58 for ¹⁷O, 772 for ¹¹⁵In, 107 for ⁷¹Ga and 122 for ⁶⁷Zn, in mb (Pyykkö, Mol. Phys. 116, 1328, 2018), the last good to 8%. The cores are frozen, so their polarisation is left out. The atoms described are any H, any hydroxyl's O, the nearest metal to any H on metal and, where electrons are trapped, the nearby metal or pair of metals whose spheres gain most s electrons in r²SCAN. Beside an H, those must also match the metals that hold the electrons in our DFT code. If that leaves no O or no metal, the most changed one is added, which is that within 4 Å whose 1s level the defect moves most, up or down. In, Ga and Zn count as bonded to O within 2.65, 2.35 and 2.5 Å, and to H within 2.45, 2.2 and 2.25, and H to O within 1.3. Against PySCF's r²SCAN with all electrons in 11 small molecules, the gradients at In, Ga and Zn were on average 10 to 12% too small with the usual potentials, and 2 to 4% with semicore ones, which free the next s and p shells. With either they were about 4% too small at O, and 3% too large at H. In four cells of amorphous InGaZnO₄, semicore potentials raised In's by 10%, Ga's by 9% and Zn's by 4%. No value here is corrected for that. In five defects' cells with the usual potentials, a cutoff of 600 eV or four k-points moved an element's in r²SCAN by under 1% on average. No larger cell was tried, and no second code has repeated a film. Against seven measured couplings of Zn, Ga and O in crystalline oxides and hydroxides, r²SCAN's median miss was 20%, which misses our bar of 15%, LAK's 20% and HSE06's 18%. r²SCAN's were 20 to 26% too small at three Ga, 43% at the one Zn, and up to 17% too large at three O. With semicore potentials, which we tried afterwards, its median miss was 18%. We found none at In or H, or in a film. Sites with no such form, which can be most of them, give no value. Two sites that lead to one form count once, and a quantity is over those that have it in all its methods. The methods share their atoms, so they can agree on a difference that is only the sample's scatter."], "members": [{"member": "In:Ga:Zn = 2:1:1, cooled at 10 K/ps", "note": "Over 8 values, with a standard error of about 0.015. In 1, the form leaves a lasting rearrangement of the film.", "r²SCAN": 0.239, "LAK": 0.238, "HSE06": 0.24}, {"member": "In:Ga:Zn = 1:2:1, cooled at 10 K/ps", "note": "Over 8 values, with a standard error of about 0.021. In 2, the form leaves a lasting rearrangement of the film.", "r²SCAN": 0.229, "LAK": 0.228, "HSE06": 0.23}], "agreement": {"margin": 0.029, "all methods": {"on_each_member's_sign": {"agree": 2, "disagree": 0}, "on_each_pair's_order": {"agree": 0, "disagree": 0, "too_close_to_tell": 1}}, "LAK against r²SCAN": {"on_each_member's_sign": {"agree": 2, "disagree": 0}, "on_each_pair's_order": {"agree": 0, "disagree": 0, "too_close_to_tell": 1}, "mean_difference": -0.001, "mean_absolute_difference_as_percent_of_the_mean_size": 0.4, "mean_absolute_difference_in_changes_between_members_as_percent_of_their_mean_size": null}, "HSE06 against r²SCAN": {"on_each_member's_sign": {"agree": 2, "disagree": 0}, "on_each_pair's_order": {"agree": 0, "disagree": 0, "too_close_to_tell": 1}, "mean_difference": 0.001, "mean_absolute_difference_as_percent_of_the_mean_size": 0.4, "mean_absolute_difference_in_changes_between_members_as_percent_of_their_mean_size": null}}}, {"quantity": "the mean over a film of the size of ²H's C_Q at an H on metal at charge +2, in MHz", "methods_and_checks": ["Plane-wave PAW DFT in VASP 6.6.1, with the potentials In_d, Ga_d_GW, Zn, O and H, at 450 eV, in a periodic amorphous cell of about 72 metal atoms, made self-consistent at the one k-point (¼, ¼, ¼). Each run begins with a rough one in PBEsol, which in a charged cell gives a BRMIX warning, as it starts from neutral atoms. Every run is a single point at a structure that r²SCAN relaxed in our DFT code, in a cell that a learned potential had quenched. A defect's structure is a minimum from a search about one site. It needn't be the lowest there, nor its charge the stable one. The cell has one defect for about 100 O, and a uniform background cancels any charge. Its O are matched to the perfect film's by the least movement, which also names any vacant site, and a distance from the defect is from the nearest of that site and its H. r²SCAN and LAK are meta-GGAs, and HSE06 is a screened hybrid. A quadrupole coupling, as NMR sees it, is C_Q = eQV_zz/h, where V_zz is the largest principal value in size of the electric field gradient at the nucleus, with the atoms at rest and no spin. η is that tensor's asymmetry, from 0 to 1, and near 1 the sign of C_Q means little. Q is 2.85783 for ²H, −25.58 for ¹⁷O, 772 for ¹¹⁵In, 107 for ⁷¹Ga and 122 for ⁶⁷Zn, in mb (Pyykkö, Mol. Phys. 116, 1328, 2018), the last good to 8%. The cores are frozen, so their polarisation is left out. The atoms described are any H, any hydroxyl's O, the nearest metal to any H on metal and, where electrons are trapped, the nearby metal or pair of metals whose spheres gain most s electrons in r²SCAN. Beside an H, those must also match the metals that hold the electrons in our DFT code. If that leaves no O or no metal, the most changed one is added, which is that within 4 Å whose 1s level the defect moves most, up or down. In, Ga and Zn count as bonded to O within 2.65, 2.35 and 2.5 Å, and to H within 2.45, 2.2 and 2.25, and H to O within 1.3. Against PySCF's r²SCAN with all electrons in 11 small molecules, the gradients at In, Ga and Zn were on average 10 to 12% too small with the usual potentials, and 2 to 4% with semicore ones, which free the next s and p shells. With either they were about 4% too small at O, and 3% too large at H. In four cells of amorphous InGaZnO₄, semicore potentials raised In's by 10%, Ga's by 9% and Zn's by 4%. No value here is corrected for that. In five defects' cells with the usual potentials, a cutoff of 600 eV or four k-points moved an element's in r²SCAN by under 1% on average. No larger cell was tried, and no second code has repeated a film. Against seven measured couplings of Zn, Ga and O in crystalline oxides and hydroxides, r²SCAN's median miss was 20%, which misses our bar of 15%, LAK's 20% and HSE06's 18%. r²SCAN's were 20 to 26% too small at three Ga, 43% at the one Zn, and up to 17% too large at three O. With semicore potentials, which we tried afterwards, its median miss was 18%. We found none at In or H, or in a film. Sites with no such form, which can be most of them, give no value. Two sites that lead to one form count once, and a quantity is over those that have it in all its methods. The methods share their atoms, so they can agree on a difference that is only the sample's scatter."], "members": [{"member": "In:Ga:Zn = 2:1:1, cooled at 10 K/ps", "note": "Over 8 values, with a standard error of about 0.009. In 1, the form leaves a lasting rearrangement of the film.", "r²SCAN": 0.049, "LAK": 0.05, "HSE06": 0.05}, {"member": "In:Ga:Zn = 1:2:1, cooled at 10 K/ps", "note": "Over 8 values, with a standard error of about 0.006. In 2, the form leaves a lasting rearrangement of the film.", "r²SCAN": 0.059, "LAK": 0.062, "HSE06": 0.061}], "agreement": {"margin": 0.012, "all methods": {"on_each_member's_sign": {"agree": 2, "disagree": 0}, "on_each_pair's_order": {"agree": 0, "disagree": 0, "too_close_to_tell": 1}}, "LAK against r²SCAN": {"on_each_member's_sign": {"agree": 2, "disagree": 0}, "on_each_pair's_order": {"agree": 0, "disagree": 0, "too_close_to_tell": 1}, "mean_difference": 0.002, "mean_absolute_difference_as_percent_of_the_mean_size": 3.7, "mean_absolute_difference_in_changes_between_members_as_percent_of_their_mean_size": null}, "HSE06 against r²SCAN": {"on_each_member's_sign": {"agree": 2, "disagree": 0}, "on_each_pair's_order": {"agree": 0, "disagree": 0, "too_close_to_tell": 1}, "mean_difference": 0.0015, "mean_absolute_difference_as_percent_of_the_mean_size": 2.8, "mean_absolute_difference_in_changes_between_members_as_percent_of_their_mean_size": null}}}, {"quantity": "the mean over a film of the size of ²H's C_Q at an H on metal at charge 0, in MHz", "methods_and_checks": ["Plane-wave PAW DFT in VASP 6.6.1, with the potentials In_d, Ga_d_GW, Zn, O and H, at 450 eV, in a periodic amorphous cell of about 72 metal atoms, made self-consistent at the one k-point (¼, ¼, ¼). Each run begins with a rough one in PBEsol, which in a charged cell gives a BRMIX warning, as it starts from neutral atoms. Every run is a single point at a structure that r²SCAN relaxed in our DFT code, in a cell that a learned potential had quenched. A defect's structure is a minimum from a search about one site. It needn't be the lowest there, nor its charge the stable one. The cell has one defect for about 100 O, and a uniform background cancels any charge. Its O are matched to the perfect film's by the least movement, which also names any vacant site, and a distance from the defect is from the nearest of that site and its H. r²SCAN and LAK are meta-GGAs, and HSE06 is a screened hybrid. A quadrupole coupling, as NMR sees it, is C_Q = eQV_zz/h, where V_zz is the largest principal value in size of the electric field gradient at the nucleus, with the atoms at rest and no spin. η is that tensor's asymmetry, from 0 to 1, and near 1 the sign of C_Q means little. Q is 2.85783 for ²H, −25.58 for ¹⁷O, 772 for ¹¹⁵In, 107 for ⁷¹Ga and 122 for ⁶⁷Zn, in mb (Pyykkö, Mol. Phys. 116, 1328, 2018), the last good to 8%. The cores are frozen, so their polarisation is left out. The atoms described are any H, any hydroxyl's O, the nearest metal to any H on metal and, where electrons are trapped, the nearby metal or pair of metals whose spheres gain most s electrons in r²SCAN. Beside an H, those must also match the metals that hold the electrons in our DFT code. If that leaves no O or no metal, the most changed one is added, which is that within 4 Å whose 1s level the defect moves most, up or down. In, Ga and Zn count as bonded to O within 2.65, 2.35 and 2.5 Å, and to H within 2.45, 2.2 and 2.25, and H to O within 1.3. Against PySCF's r²SCAN with all electrons in 11 small molecules, the gradients at In, Ga and Zn were on average 10 to 12% too small with the usual potentials, and 2 to 4% with semicore ones, which free the next s and p shells. With either they were about 4% too small at O, and 3% too large at H. In four cells of amorphous InGaZnO₄, semicore potentials raised In's by 10%, Ga's by 9% and Zn's by 4%. No value here is corrected for that. In five defects' cells with the usual potentials, a cutoff of 600 eV or four k-points moved an element's in r²SCAN by under 1% on average. No larger cell was tried, and no second code has repeated a film. Against seven measured couplings of Zn, Ga and O in crystalline oxides and hydroxides, r²SCAN's median miss was 20%, which misses our bar of 15%, LAK's 20% and HSE06's 18%. r²SCAN's were 20 to 26% too small at three Ga, 43% at the one Zn, and up to 17% too large at three O. With semicore potentials, which we tried afterwards, its median miss was 18%. We found none at In or H, or in a film. Sites with no such form, which can be most of them, give no value. Two sites that lead to one form count once, and a quantity is over those that have it in all its methods. The methods share their atoms, so they can agree on a difference that is only the sample's scatter."], "members": [{"member": "In:Ga:Zn = 2:1:1, cooled at 10 K/ps", "note": "Over 16 values, with a standard error of about 0.005. In 4, the form leaves a lasting rearrangement of the film.", "r²SCAN": 0.059, "LAK": 0.061, "HSE06": 0.06}, {"member": "In:Ga:Zn = 1:2:1, cooled at 10 K/ps", "note": "Over 16 values, with a standard error of about 0.004. In 6, the form leaves a lasting rearrangement of the film.", "r²SCAN": 0.068, "LAK": 0.07, "HSE06": 0.069}], "agreement": {"margin": 0.008, "all methods": {"on_each_member's_sign": {"agree": 2, "disagree": 0}, "on_each_pair's_order": {"agree": 1, "disagree": 0}}, "LAK against r²SCAN": {"on_each_member's_sign": {"agree": 2, "disagree": 0}, "on_each_pair's_order": {"agree": 1, "disagree": 0}, "mean_difference": 0.002, "mean_absolute_difference_as_percent_of_the_mean_size": 3.1, "mean_absolute_difference_in_changes_between_members_as_percent_of_their_mean_size": 0.0}, "HSE06 against r²SCAN": {"on_each_member's_sign": {"agree": 2, "disagree": 0}, "on_each_pair's_order": {"agree": 1, "disagree": 0}, "mean_difference": 0.001, "mean_absolute_difference_as_percent_of_the_mean_size": 1.6, "mean_absolute_difference_in_changes_between_members_as_percent_of_their_mean_size": 0.0}}}, {"quantity": "the mean over a film of the size of ¹⁷O's C_Q at a hydroxyl's O at charge +2, in MHz", "methods_and_checks": ["Plane-wave PAW DFT in VASP 6.6.1, with the potentials In_d, Ga_d_GW, Zn, O and H, at 450 eV, in a periodic amorphous cell of about 72 metal atoms, made self-consistent at the one k-point (¼, ¼, ¼). Each run begins with a rough one in PBEsol, which in a charged cell gives a BRMIX warning, as it starts from neutral atoms. Every run is a single point at a structure that r²SCAN relaxed in our DFT code, in a cell that a learned potential had quenched. A defect's structure is a minimum from a search about one site. It needn't be the lowest there, nor its charge the stable one. The cell has one defect for about 100 O, and a uniform background cancels any charge. Its O are matched to the perfect film's by the least movement, which also names any vacant site, and a distance from the defect is from the nearest of that site and its H. r²SCAN and LAK are meta-GGAs, and HSE06 is a screened hybrid. A quadrupole coupling, as NMR sees it, is C_Q = eQV_zz/h, where V_zz is the largest principal value in size of the electric field gradient at the nucleus, with the atoms at rest and no spin. η is that tensor's asymmetry, from 0 to 1, and near 1 the sign of C_Q means little. Q is 2.85783 for ²H, −25.58 for ¹⁷O, 772 for ¹¹⁵In, 107 for ⁷¹Ga and 122 for ⁶⁷Zn, in mb (Pyykkö, Mol. Phys. 116, 1328, 2018), the last good to 8%. The cores are frozen, so their polarisation is left out. The atoms described are any H, any hydroxyl's O, the nearest metal to any H on metal and, where electrons are trapped, the nearby metal or pair of metals whose spheres gain most s electrons in r²SCAN. Beside an H, those must also match the metals that hold the electrons in our DFT code. If that leaves no O or no metal, the most changed one is added, which is that within 4 Å whose 1s level the defect moves most, up or down. In, Ga and Zn count as bonded to O within 2.65, 2.35 and 2.5 Å, and to H within 2.45, 2.2 and 2.25, and H to O within 1.3. Against PySCF's r²SCAN with all electrons in 11 small molecules, the gradients at In, Ga and Zn were on average 10 to 12% too small with the usual potentials, and 2 to 4% with semicore ones, which free the next s and p shells. With either they were about 4% too small at O, and 3% too large at H. In four cells of amorphous InGaZnO₄, semicore potentials raised In's by 10%, Ga's by 9% and Zn's by 4%. No value here is corrected for that. In five defects' cells with the usual potentials, a cutoff of 600 eV or four k-points moved an element's in r²SCAN by under 1% on average. No larger cell was tried, and no second code has repeated a film. Against seven measured couplings of Zn, Ga and O in crystalline oxides and hydroxides, r²SCAN's median miss was 20%, which misses our bar of 15%, LAK's 20% and HSE06's 18%. r²SCAN's were 20 to 26% too small at three Ga, 43% at the one Zn, and up to 17% too large at three O. With semicore potentials, which we tried afterwards, its median miss was 18%. We found none at In or H, or in a film. Sites with no such form, which can be most of them, give no value. Two sites that lead to one form count once, and a quantity is over those that have it in all its methods. The methods share their atoms, so they can agree on a difference that is only the sample's scatter."], "members": [{"member": "In:Ga:Zn = 2:1:1, cooled at 10 K/ps", "note": "Over 8 values, with a standard error of about 0.27. In 1, the form leaves a lasting rearrangement of the film.", "r²SCAN": 5.88, "LAK": 6.08, "HSE06": 5.9}, {"member": "In:Ga:Zn = 1:2:1, cooled at 10 K/ps", "note": "Over 8 values, with a standard error of about 0.27. In 2, the form leaves a lasting rearrangement of the film.", "r²SCAN": 5.74, "LAK": 5.77, "HSE06": 5.83}], "agreement": {"margin": 0.38, "all methods": {"on_each_member's_sign": {"agree": 2, "disagree": 0}, "on_each_pair's_order": {"agree": 0, "disagree": 0, "too_close_to_tell": 1}}, "LAK against r²SCAN": {"on_each_member's_sign": {"agree": 2, "disagree": 0}, "on_each_pair's_order": {"agree": 0, "disagree": 0, "too_close_to_tell": 1}, "mean_difference": 0.115, "mean_absolute_difference_as_percent_of_the_mean_size": 2.0, "mean_absolute_difference_in_changes_between_members_as_percent_of_their_mean_size": null}, "HSE06 against r²SCAN": {"on_each_member's_sign": {"agree": 2, "disagree": 0}, "on_each_pair's_order": {"agree": 0, "disagree": 0, "too_close_to_tell": 1}, "mean_difference": 0.055, "mean_absolute_difference_as_percent_of_the_mean_size": 0.9, "mean_absolute_difference_in_changes_between_members_as_percent_of_their_mean_size": null}}}, {"quantity": "the mean over a film of the size of ¹⁷O's C_Q at the most changed O within 4 Å at charge 0, in MHz", "methods_and_checks": ["Plane-wave PAW DFT in VASP 6.6.1, with the potentials In_d, Ga_d_GW, Zn, O and H, at 450 eV, in a periodic amorphous cell of about 72 metal atoms, made self-consistent at the one k-point (¼, ¼, ¼). Each run begins with a rough one in PBEsol, which in a charged cell gives a BRMIX warning, as it starts from neutral atoms. Every run is a single point at a structure that r²SCAN relaxed in our DFT code, in a cell that a learned potential had quenched. A defect's structure is a minimum from a search about one site. It needn't be the lowest there, nor its charge the stable one. The cell has one defect for about 100 O, and a uniform background cancels any charge. Its O are matched to the perfect film's by the least movement, which also names any vacant site, and a distance from the defect is from the nearest of that site and its H. r²SCAN and LAK are meta-GGAs, and HSE06 is a screened hybrid. A quadrupole coupling, as NMR sees it, is C_Q = eQV_zz/h, where V_zz is the largest principal value in size of the electric field gradient at the nucleus, with the atoms at rest and no spin. η is that tensor's asymmetry, from 0 to 1, and near 1 the sign of C_Q means little. Q is 2.85783 for ²H, −25.58 for ¹⁷O, 772 for ¹¹⁵In, 107 for ⁷¹Ga and 122 for ⁶⁷Zn, in mb (Pyykkö, Mol. Phys. 116, 1328, 2018), the last good to 8%. The cores are frozen, so their polarisation is left out. The atoms described are any H, any hydroxyl's O, the nearest metal to any H on metal and, where electrons are trapped, the nearby metal or pair of metals whose spheres gain most s electrons in r²SCAN. Beside an H, those must also match the metals that hold the electrons in our DFT code. If that leaves no O or no metal, the most changed one is added, which is that within 4 Å whose 1s level the defect moves most, up or down. In, Ga and Zn count as bonded to O within 2.65, 2.35 and 2.5 Å, and to H within 2.45, 2.2 and 2.25, and H to O within 1.3. Against PySCF's r²SCAN with all electrons in 11 small molecules, the gradients at In, Ga and Zn were on average 10 to 12% too small with the usual potentials, and 2 to 4% with semicore ones, which free the next s and p shells. With either they were about 4% too small at O, and 3% too large at H. In four cells of amorphous InGaZnO₄, semicore potentials raised In's by 10%, Ga's by 9% and Zn's by 4%. No value here is corrected for that. In five defects' cells with the usual potentials, a cutoff of 600 eV or four k-points moved an element's in r²SCAN by under 1% on average. No larger cell was tried, and no second code has repeated a film. Against seven measured couplings of Zn, Ga and O in crystalline oxides and hydroxides, r²SCAN's median miss was 20%, which misses our bar of 15%, LAK's 20% and HSE06's 18%. r²SCAN's were 20 to 26% too small at three Ga, 43% at the one Zn, and up to 17% too large at three O. With semicore potentials, which we tried afterwards, its median miss was 18%. We found none at In or H, or in a film. Sites with no such form, which can be most of them, give no value. Two sites that lead to one form count once, and a quantity is over those that have it in all its methods. The methods share their atoms, so they can agree on a difference that is only the sample's scatter."], "members": [{"member": "In:Ga:Zn = 2:1:1, cooled at 10 K/ps", "note": "Over 8 values, with a standard error of about 0.34. In 2, the form leaves a lasting rearrangement of the film.", "r²SCAN": 2.66, "LAK": 2.52, "HSE06": 2.78}, {"member": "In:Ga:Zn = 1:2:1, cooled at 10 K/ps", "note": "Over 8 values, with a standard error of about 0.53. In 3, the form leaves a lasting rearrangement of the film.", "r²SCAN": 4.04, "LAK": 3.78, "HSE06": 4.2}], "agreement": {"margin": 0.74, "all methods": {"on_each_member's_sign": {"agree": 2, "disagree": 0}, "on_each_pair's_order": {"agree": 1, "disagree": 0}}, "LAK against r²SCAN": {"on_each_member's_sign": {"agree": 2, "disagree": 0}, "on_each_pair's_order": {"agree": 1, "disagree": 0}, "mean_difference": -0.2, "mean_absolute_difference_as_percent_of_the_mean_size": 6.0, "mean_absolute_difference_in_changes_between_members_as_percent_of_their_mean_size": 8.7}, "HSE06 against r²SCAN": {"on_each_member's_sign": {"agree": 2, "disagree": 0}, "on_each_pair's_order": {"agree": 1, "disagree": 0}, "mean_difference": 0.14, "mean_absolute_difference_as_percent_of_the_mean_size": 4.2, "mean_absolute_difference_in_changes_between_members_as_percent_of_their_mean_size": 2.9}}}, {"quantity": "the mean over a film of the size of ⁶⁷Zn's C_Q at the nearest metal to an H on metal at charge 0, in MHz", "methods_and_checks": ["Plane-wave PAW DFT in VASP 6.6.1, with the potentials In_d, Ga_d_GW, Zn, O and H, at 450 eV, in a periodic amorphous cell of about 72 metal atoms, made self-consistent at the one k-point (¼, ¼, ¼). Each run begins with a rough one in PBEsol, which in a charged cell gives a BRMIX warning, as it starts from neutral atoms. Every run is a single point at a structure that r²SCAN relaxed in our DFT code, in a cell that a learned potential had quenched. A defect's structure is a minimum from a search about one site. It needn't be the lowest there, nor its charge the stable one. The cell has one defect for about 100 O, and a uniform background cancels any charge. Its O are matched to the perfect film's by the least movement, which also names any vacant site, and a distance from the defect is from the nearest of that site and its H. r²SCAN and LAK are meta-GGAs, and HSE06 is a screened hybrid. A quadrupole coupling, as NMR sees it, is C_Q = eQV_zz/h, where V_zz is the largest principal value in size of the electric field gradient at the nucleus, with the atoms at rest and no spin. η is that tensor's asymmetry, from 0 to 1, and near 1 the sign of C_Q means little. Q is 2.85783 for ²H, −25.58 for ¹⁷O, 772 for ¹¹⁵In, 107 for ⁷¹Ga and 122 for ⁶⁷Zn, in mb (Pyykkö, Mol. Phys. 116, 1328, 2018), the last good to 8%. The cores are frozen, so their polarisation is left out. The atoms described are any H, any hydroxyl's O, the nearest metal to any H on metal and, where electrons are trapped, the nearby metal or pair of metals whose spheres gain most s electrons in r²SCAN. Beside an H, those must also match the metals that hold the electrons in our DFT code. If that leaves no O or no metal, the most changed one is added, which is that within 4 Å whose 1s level the defect moves most, up or down. In, Ga and Zn count as bonded to O within 2.65, 2.35 and 2.5 Å, and to H within 2.45, 2.2 and 2.25, and H to O within 1.3. Against PySCF's r²SCAN with all electrons in 11 small molecules, the gradients at In, Ga and Zn were on average 10 to 12% too small with the usual potentials, and 2 to 4% with semicore ones, which free the next s and p shells. With either they were about 4% too small at O, and 3% too large at H. In four cells of amorphous InGaZnO₄, semicore potentials raised In's by 10%, Ga's by 9% and Zn's by 4%. No value here is corrected for that. In five defects' cells with the usual potentials, a cutoff of 600 eV or four k-points moved an element's in r²SCAN by under 1% on average. No larger cell was tried, and no second code has repeated a film. Against seven measured couplings of Zn, Ga and O in crystalline oxides and hydroxides, r²SCAN's median miss was 20%, which misses our bar of 15%, LAK's 20% and HSE06's 18%. r²SCAN's were 20 to 26% too small at three Ga, 43% at the one Zn, and up to 17% too large at three O. With semicore potentials, which we tried afterwards, its median miss was 18%. We found none at In or H, or in a film. Sites with no such form, which can be most of them, give no value. Two sites that lead to one form count once, and a quantity is over those that have it in all its methods. The methods share their atoms, so they can agree on a difference that is only the sample's scatter."], "members": [{"member": "In:Ga:Zn = 2:1:1, cooled at 10 K/ps", "note": "Over 4 values, with a standard error of about 3.1.", "r²SCAN": 22.6, "LAK": 22.9, "HSE06": 23.2}, {"member": "In:Ga:Zn = 1:2:1, cooled at 10 K/ps", "note": "Over 4 values, with a standard error of about 9.1. In 2, the form leaves a lasting rearrangement of the film.", "r²SCAN": 22.6, "LAK": 23.0, "HSE06": 23.1}], "agreement": {"margin": 12.8, "all methods": {"on_each_member's_sign": {"agree": 2, "disagree": 0}, "on_each_pair's_order": {"agree": 0, "disagree": 0, "too_close_to_tell": 1}}, "LAK against r²SCAN": {"on_each_member's_sign": {"agree": 2, "disagree": 0}, "on_each_pair's_order": {"agree": 0, "disagree": 0, "too_close_to_tell": 1}, "mean_difference": 0.35, "mean_absolute_difference_as_percent_of_the_mean_size": 1.5, "mean_absolute_difference_in_changes_between_members_as_percent_of_their_mean_size": null}, "HSE06 against r²SCAN": {"on_each_member's_sign": {"agree": 2, "disagree": 0}, "on_each_pair's_order": {"agree": 0, "disagree": 0, "too_close_to_tell": 1}, "mean_difference": 0.55, "mean_absolute_difference_as_percent_of_the_mean_size": 2.4, "mean_absolute_difference_in_changes_between_members_as_percent_of_their_mean_size": null}}}, {"quantity": "the mean over a film of the size of ⁷¹Ga's C_Q at the nearest metal to an H on metal at charge 0, in MHz", "methods_and_checks": ["Plane-wave PAW DFT in VASP 6.6.1, with the potentials In_d, Ga_d_GW, Zn, O and H, at 450 eV, in a periodic amorphous cell of about 72 metal atoms, made self-consistent at the one k-point (¼, ¼, ¼). Each run begins with a rough one in PBEsol, which in a charged cell gives a BRMIX warning, as it starts from neutral atoms. Every run is a single point at a structure that r²SCAN relaxed in our DFT code, in a cell that a learned potential had quenched. A defect's structure is a minimum from a search about one site. It needn't be the lowest there, nor its charge the stable one. The cell has one defect for about 100 O, and a uniform background cancels any charge. Its O are matched to the perfect film's by the least movement, which also names any vacant site, and a distance from the defect is from the nearest of that site and its H. r²SCAN and LAK are meta-GGAs, and HSE06 is a screened hybrid. A quadrupole coupling, as NMR sees it, is C_Q = eQV_zz/h, where V_zz is the largest principal value in size of the electric field gradient at the nucleus, with the atoms at rest and no spin. η is that tensor's asymmetry, from 0 to 1, and near 1 the sign of C_Q means little. Q is 2.85783 for ²H, −25.58 for ¹⁷O, 772 for ¹¹⁵In, 107 for ⁷¹Ga and 122 for ⁶⁷Zn, in mb (Pyykkö, Mol. Phys. 116, 1328, 2018), the last good to 8%. The cores are frozen, so their polarisation is left out. The atoms described are any H, any hydroxyl's O, the nearest metal to any H on metal and, where electrons are trapped, the nearby metal or pair of metals whose spheres gain most s electrons in r²SCAN. Beside an H, those must also match the metals that hold the electrons in our DFT code. If that leaves no O or no metal, the most changed one is added, which is that within 4 Å whose 1s level the defect moves most, up or down. In, Ga and Zn count as bonded to O within 2.65, 2.35 and 2.5 Å, and to H within 2.45, 2.2 and 2.25, and H to O within 1.3. Against PySCF's r²SCAN with all electrons in 11 small molecules, the gradients at In, Ga and Zn were on average 10 to 12% too small with the usual potentials, and 2 to 4% with semicore ones, which free the next s and p shells. With either they were about 4% too small at O, and 3% too large at H. In four cells of amorphous InGaZnO₄, semicore potentials raised In's by 10%, Ga's by 9% and Zn's by 4%. No value here is corrected for that. In five defects' cells with the usual potentials, a cutoff of 600 eV or four k-points moved an element's in r²SCAN by under 1% on average. No larger cell was tried, and no second code has repeated a film. Against seven measured couplings of Zn, Ga and O in crystalline oxides and hydroxides, r²SCAN's median miss was 20%, which misses our bar of 15%, LAK's 20% and HSE06's 18%. r²SCAN's were 20 to 26% too small at three Ga, 43% at the one Zn, and up to 17% too large at three O. With semicore potentials, which we tried afterwards, its median miss was 18%. We found none at In or H, or in a film. Sites with no such form, which can be most of them, give no value. Two sites that lead to one form count once, and a quantity is over those that have it in all its methods. The methods share their atoms, so they can agree on a difference that is only the sample's scatter."], "members": [{"member": "In:Ga:Zn = 2:1:1, cooled at 10 K/ps", "note": "Over 4 values, with a standard error of about 2.7. In 2, the form leaves a lasting rearrangement of the film.", "r²SCAN": 24.0, "LAK": 24.1, "HSE06": 24.6}, {"member": "In:Ga:Zn = 1:2:1, cooled at 10 K/ps", "note": "Over 9 values, with a standard error of about 2.3. In 3, the form leaves a lasting rearrangement of the film.", "r²SCAN": 18.4, "LAK": 18.5, "HSE06": 19.0}], "agreement": {"margin": 3.8, "all methods": {"on_each_member's_sign": {"agree": 2, "disagree": 0}, "on_each_pair's_order": {"agree": 1, "disagree": 0}}, "LAK against r²SCAN": {"on_each_member's_sign": {"agree": 2, "disagree": 0}, "on_each_pair's_order": {"agree": 1, "disagree": 0}, "mean_difference": 0.1, "mean_absolute_difference_as_percent_of_the_mean_size": 0.5, "mean_absolute_difference_in_changes_between_members_as_percent_of_their_mean_size": 0.0}, "HSE06 against r²SCAN": {"on_each_member's_sign": {"agree": 2, "disagree": 0}, "on_each_pair's_order": {"agree": 1, "disagree": 0}, "mean_difference": 0.6, "mean_absolute_difference_as_percent_of_the_mean_size": 2.8, "mean_absolute_difference_in_changes_between_members_as_percent_of_their_mean_size": 0.0}}}]}